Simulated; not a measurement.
{"formula": "SrRuO4", "space_group": "I4_1/a", "property": "electronic permittivity and Born charges", "method": {"name": "HSE06 perturbation theory, with the ions held, on the structure from r²SCAN, in its magnetic order and averaged over that order's domains", "program": "our DFT code", "known_error": "In our tests of HSE06 on 15 magnetic insulators, beside four in which it gave no value or didn't finish, the electronic permittivity was typically 6% from the measured one, and no crystal's mean error was much over 10%, except in two compounds of Eu, whose values were 20 and 51% too high, but no tested crystal had a moment on a 4d or 5d metal."}, "notes": ["The indices and the reflectance, at normal incidence, hold well below the gap and above the vibrations, and the polarisability is by Clausius and Mossotti's relation. A single permittivity is a mean over directions, and the single index and the reflectance follow from the mean electronic permittivity. The principal indices are listed lowest first, and the birefringence is their spread.", "Tensors have x along a and y in the plane of a and b, and a Born tensor is that of the atom at its site's listed position, with a row for each direction of the field.", "The structure's stability wasn't tested in HSE06.", "The remaining notes are on the crystal's structure and ground state.", "r²SCAN can choose the wrong magnetic order, or give one to a crystal that really has none."], "caution": "Some of these results are doubtful; see the notes after them.", "structure": {"origin_choice": 2, "cell": {"a": 5.379, "c": 12.096}, "sites": [["Sr", "4a", 0, 0.25, 0.125], ["Ru", "4b", 0, 0.25, 0.625], ["O", "16f", 0.1368, 0.0102, 0.7052]], "relaxed_in": "r²SCAN", "starting_structure": "a calculated one from the Open Quantum Materials Database"}, "values": {"electronic_permittivity": 3.82, "refractive_index": 1.96, "principal_refractive_indices": [1.952, 1.957, 1.957], "birefringence": 0.005, "reflectance_below_the_gap": 0.105, "electronic_polarisability_Å3_per_formula_unit": 10.1, "electronic_permittivity_tensor": [[3.83, 0, 0], [0, 3.83, 0], [0, 0, 3.81]], "born_charges_e": [{"site": "Sr", "mean": 3.0, "tensor": [[3.1, -0.18, 0], [0.18, 3.1, 0], [0, 0, 2.8]]}, {"site": "Ru", "mean": 4.15, "tensor": [[4.06, 0.3, 0], [-0.3, 4.06, 0], [0, 0, 4.34]]}, {"site": "O", "mean": -1.79, "tensor": [[-1.46, 0.66, -0.46], [0.72, -2.12, 0.71], [-0.39, 0.83, -1.78]]}]}, "ground_state": {"method": "r²SCAN", "program": "our DFT code", "energy_above_hull_meV_per_atom": 0, "magnetic_order": "antiferromagnetic"}, "notes_on_the_results": {"notes": ["Where the gap without exact exchange is narrow or closed, as it is here, HSE06's electronic permittivity can be far off.", "The remaining notes are on the crystal's structure and ground state.", "An estimate puts this formula's other structure higher. It rests on a stored DFT result in VASP's r²SCAN, shifted by a fit to the scale of our DFT code's r²SCAN. Only the shift depends on a structure that a learned potential relaxed.", "Without a U, the gap in r²SCAN of a compound with moments on an open d shell can be several times too narrow.", "The ground state leaves out spin–orbit coupling, which is strong on Ru, and can change or remove the moments, and with them the order and any gap."]}, "run_times": {"this_property": ["Our DFT code, HSE06 single point (24 atoms, 3×3×3 k-mesh, spin-polarised): 5.8 min on 16 vCPUs (AMD EPYC).", "Our DFT code, HSE06 DFPT permittivity and Born charges with their ground state (24 atoms, 3×3×3 k-mesh, spin-polarised): 45 min on 16 vCPUs (AMD EPYC).", "Together these used 14 vCPU-hours."]}}